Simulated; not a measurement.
{"formula": "GaAs", "crystal": "GaAs", "space_group": "F-43m", "property": "how much a point defect lowers the lattice thermal conductivity", "of": {"defect": "O between the atoms", "charge": 0, "unpaired_electrons": 0, "masses_amu": {"O": 16.0}, "1e20_per_cm3_as_percent_of_the_atoms": 0.23}, "series": ["Defects between the atoms in GaAs, at a charge of 0, as scatterers of heat", "O between the atoms in GaAs, at each charge, as a scatterer of heat", "O between the atoms in different crystals, at a charge of 0, as a scatterer of heat"], "method": {"programs": "VASP 6.6.1 for the forces, phono3py 4.13 for three-phonon scattering and the Boltzmann equation, FourPhonon 1.3 for four-phonon scattering, and our own scripts for the sum over the three lowest branches, isotope scattering (by Tamura's formula), relaxations, force constants and T-matrix", "steps": ["The defect's spin and starting structure were taken from a separate search of ours in VASP, among several structures. By that search's energies in r²SCAN, set against HSE06's band edges, this is its stable charge for Fermi levels from 0 to 1.13 eV above the valence-band top, in a gap of 1.36 eV.", "It was relaxed in r²SCAN in supercells of 64 and 216 sites, and from r²SCAN's structure in HSE06 and in PBEsol in 64, each at that method's own lattice constants. Since one k-point can distort a defect in the small supercell, r²SCAN relaxed it there with 4 symmetric ones, and the force that one alone then leaves was taken out of the other two methods' relaxations. Its distances and stretching constants are given for the large supercell in r²SCAN, and for the small one in the other two.", "In each of those, force constants were calculated for the guest and its first neighbours, and for any far-moved or spin-bearing atoms and their neighbours, by moves of ±0.02 Å, with symmetry used for equivalent atoms. HSE06 and PBEsol take the change from the small supercell to the large one from r²SCAN. Further out, to about 11 Å, the change in the force constants comes from the defect's strain and the pure crystal's third-order constants.", "Each phonon's rate of scattering is the T-matrix's, which holds to all orders for one defect in an endless crystal (after Mingo and others, 2010). It's averaged over the defect's orientations, multiplied by the concentration, and added to the phonon's other rates. A rate that is given for a frequency is a weighted mean over the phonons within about 12% of it, each scaled to it as the fourth power (or within about 20% and as the square, for the pure crystal's). So near a sharp resonance it can be far from the rate at that very frequency. Mass and bonds interfere, so their separate parts don't add up to the whole. A resonance here is a frequency at which one scattering channel's phase shift rises through an odd multiple of π/2, where that channel scatters as strongly as it can. It may be sharp or very broad, and is counted only if the shift goes on by at least 0.1π before it falls back. The shifts are found with the crystal's spectrum smoothed over about 0.2% of its highest frequency, so a resonance that needs a sharper feature of that spectrum, such as a flat band's edge, isn't counted. In 200 tests on coarser grids of frequencies and wavevectors, 96% gave the same result within 3%. In the others the lowest resonance moved by up to 60%, or was found on only one grid.", "The pure crystal was relaxed in each method, at 0 K and with no thermal expansion. HSE06's was relaxed in r²SCAN with the hybrid's change in the forces and stress added, as found in a supercell of 64 atoms.", "Its harmonic force constants come from moving each atom by ±0.02 Å, in r²SCAN in a supercell of 216 atoms. HSE06's and PBEsol's are those, plus the method's own difference from r²SCAN in 64 atoms. Each supercell has one k-point, away from Γ, and a cutoff of 420 eV. The host's Ga has its d shell in the PAW core. The dipoles' long-range part has VASP's Born charges in PBEsol, and the electronic permittivity in r²SCAN from our DFT code. It's multiplied by 1.01 in HSE06 and 0.88 in PBEsol, as fitted to their distant force constants.", "Its third- and fourth-order constants were fitted to the forces in small, randomly shaken supercells, in r²SCAN and in PBEsol. HSE06 has no fit of its own. It takes r²SCAN's, with the third order multiplied by 1.03, the ratio of the two methods' cubic forces in one shaken supercell.", "The conductivity is the lattice's alone, with three-phonon, four-phonon and natural isotope scattering, and is a mean over directions unless one is named. Relaxation times were summed over a mesh of 29,791 wavevectors, except in the three lowest branches, which our own script summed over 6,000 distinct ones that crowd towards Γ. There the three- and four-phonon rates are interpolated, with the three-phonon ones near Γ calculated on meshes two and four times as fine. For longer waves than were calculated, both are taken to fall as the square of the frequency. What the full solution of the Boltzmann equation adds to the relaxation times' result was taken from a mesh of 9,261 wavevectors, and the tunnelling between branches was added."], "known_error": "This method missed our pass mark against measurements at 300 K. For 11 impurities that give few free carriers, r²SCAN's added thermal resistivity is typically off by a factor of 1.6, either way, where the mark was 1.5. The worst three are off by 2.5 to 3, and the conductivity itself typically by 22%. Of 21 pairs of their samples that differ clearly, 15 are in the right order. A twelfth impurity gave no result. No interstitial is in that check. The change in the force constants is cut off beyond the nearest atoms, in every method alike. Against r²SCAN's own forces for a frozen sound wave, on ten dopants, that put the bonds' part of the scattering off by about 10% in the middle of the acoustic band, and by a typical factor of 1.5 (2.7 at worst) at the lowest frequencies tested, either way. Against published calculations of 12 defects, r²SCAN's added resistivity is within 40% for nine. For three shallow dopants it's about two to four times smaller than theirs, which we haven't explained."}, "results": {"r²SCAN": {"mean_conductivity_at_300_K_W_per_m_K": {"pure": 43.2, "1e17 per cm³": 43.1, "1e18 per cm³": 42.8, "1e19 per cm³": 40.8, "1e20 per cm³": 30.5, "1e21 per cm³": 13.7}, "defects_per_cm3_that_lower_it_by": {"a tenth": 2.1e+19, "half": 3.2e+20}, "with_1e20_defects_per_cm3": {"fall_at_300_K_percent": 29, "added_thermal_resistivity_at_300_K_m_K_per_kW": 9.7, "conductivity_at_300_K_with_part_of_the_scattering_W_per_m_K": {"the change of the bonds alone, as if the guest had no mass": 28.9}, "other_conductivities_W_per_m_K": {"at 200 K": {"pure": 70.5, "with_defects": 43.5}, "at 400 K": {"pure": 30.7, "with_defects": 23.4}, "at 600 K": {"pure": 19.0, "with_defects": 15.8}, "with boundaries that limit free paths to 20 nm, at 300 K": {"pure": 7.19, "with_defects": 6.1}, "with boundaries that limit free paths to 100 nm, at 300 K": {"pure": 16.6, "with_defects": 12.5}, "with boundaries that limit free paths to 1000 nm, at 300 K": {"pure": 31.2, "with_defects": 21.6}}, "below_which_half_of_the_heat_is_carried_by_relaxation_times_at_300_K": {"frequency_THz": {"pure": 1.8}, "free_path_nm": {"pure": 190}}, "mean_scattering_rates_of_phonons_at_300_K_per_ns": {"0.5 THz": {"by_the_defects": 0.092, "by_their_bonds_alone": 0.038, "in_the_pure_crystal": 2.2}, "1 THz": {"by_the_defects": 0.62, "by_their_bonds_alone": 85, "in_the_pure_crystal": 4.8}, "1.5 THz": {"by_the_defects": 3.1, "by_their_bonds_alone": 5.3, "in_the_pure_crystal": 9.0}, "2 THz": {"by_the_defects": 35, "by_their_bonds_alone": 36, "in_the_pure_crystal": 30}, "3 THz": {"by_the_defects": 36, "by_their_bonds_alone": 28, "in_the_pure_crystal": 49}, "4 THz": {"by_the_defects": 6.1, "by_their_bonds_alone": 4.1, "in_the_pure_crystal": 85}}}, "lowest_resonance": {"frequency_THz": 0.68}, "the_guest's_neighbours": [{"to": "1 As", "distance_Å": 1.76, "stretching_constant_eV_per_Å2": 22.4}, {"to": "1 Ga", "distance_Å": 1.84, "stretching_constant_eV_per_Å2": 16.5}, {"to": "1 Ga", "distance_Å": 2.9, "stretching_constant_eV_per_Å2": 0.5}, {"to": "1 As", "distance_Å": 2.92, "stretching_constant_eV_per_Å2": 1.7}, {"to": "1 Ga", "distance_Å": 3.2, "stretching_constant_eV_per_Å2": 0.4}], "principal_stiffnesses_against_moving_that_atom_alone_eV_per_Å2": {"O": [0.4, 6.3, 39.7]}}, "HSE06": {"no_result": "In r²SCAN, its distortion in the large supercell is much like that in the small one, but turned or mirrored. So the force constants that HSE06 takes from r²SCAN don't fit its own, and no values are given."}, "PBEsol": {"no_result": "Its force constants in PBEsol, in the small supercell, leave one distortion unstable, but relaxing along that gained under 1 meV. So either its well is too flat for these force constants to resolve, or the single k-point has softened it, and no harmonic scattering rates can be given."}}, "agreement": "Fewer than two methods gave a result, so there's nothing to compare.", "structure": {"host": {"cell_in_Å": {"r²SCAN": {"a": 5.672}, "HSE06": {"a": 5.667}, "PBEsol": {"a": 5.683}}, "sites_in_r²SCAN": [["Ga", "4a", 0.0, 0.0, 0.0], ["As", "4c", 0.25, 0.25, 0.25]], "starting_structure": "a measured one from the Crystallography Open Database"}, "the_guest's_place_in_r²SCAN_as_fractions_of_the_cell": [0.553, 0.381, 0.774], "nearby_atoms_in_r²SCAN_in_Å_from_the_guest_with_x_along_a_and_y_in_the_plane_of_a_and_b": [["O", 0.0, 0.0, 0.0], ["As", 1.36, -1.02, -0.44], ["Ga", -0.57, 0.92, 1.48], ["Ga", -0.25, -2.33, -1.71], ["As", -1.87, 2.24, -0.08], ["Ga", 2.66, 0.65, -1.66], ["As", -1.78, -0.74, 2.79], ["As", -1.69, -0.76, -2.94], ["Ga", -3.11, 0.68, -1.51], ["As", 1.12, 2.12, 2.74], ["Ga", 2.57, -2.21, 1.33], ["As", 1.11, 2.07, -2.93], ["Ga", -0.32, 3.5, -1.51], ["As", -1.69, -3.57, -0.14], ["Ga", -3.11, -2.14, 1.28]]}, "notes": {"on all the methods": ["These values are for this defect alone, spread at random, with no clusters or precipitates. The higher concentrations may be far more than the crystal can dissolve.", "Spin–orbit coupling is left out.", "In r²SCAN, the added resistivity at 1e20 per cm³ changes by 0.99% without the finest mesh of wavevectors, by relaxation times.", "In the small supercell, one k-point leaves a force of up to 0.22 eV/Å in r²SCAN on the structure that was relaxed with several. So the defect feels its periodic images strongly there, and the other methods' differences from r²SCAN are less sure.", "The pure crystal's own force constants and scattering rates were calculated once beforehand, in 113 core-hours, which the runs below leave out."], "on r²SCAN": ["The guest is held so loosely that it would move by 0.67 Å (root mean square) along its softest direction at 300 K, against 0.09 Å in the pure crystal. Harmonic force constants describe that poorly, so these values are rough.", "In the large supercell it relaxed to roughly a turned or mirrored copy of its structure in the small one, with an atom 1.08 Å away from its place there. So only the large supercell's force constants are used."]}, "run_times": ["r²SCAN relaxation in VASP, 12 runs (65 to 217 atoms): 507 to 2,100 s each on 32 vCPUs (AMD EPYC, Intel Xeon).", "r²SCAN relaxation in VASP (65 atoms): 127 s on 16 vCPUs (AMD EPYC).", "r²SCAN force constants in VASP, 2 runs (65 atoms): 1,271 to 2,368 s each on 16 vCPUs (AMD EPYC).", "the change in the force constants, and the supercell's stability, 4 runs: 1 to 3 s each on 4 vCPUs (AMD EPYC, Intel Xeon).", "r²SCAN force constants in VASP, 9 runs (217 atoms): 1,090 to 1,913 s each on 32 vCPUs (AMD EPYC, Intel Xeon).", "the T-matrix, and the Boltzmann equation in phono3py: 466 s on 16 vCPUs (AMD EPYC).", "the scattering's phase shifts, for any resonances: 73 s on 16 vCPUs (AMD EPYC).", "HSE06 relaxation in VASP (65 atoms): 590 s on 16 vCPUs (AMD EPYC).", "HSE06 force constants in VASP, 3 runs (65 atoms): 893 to 2,958 s each on 16 vCPUs (AMD EPYC).", "PBEsol relaxation in VASP, 2 runs (65 atoms): 77 to 172 s each on 16 vCPUs (AMD EPYC, Intel Xeon).", "PBEsol force constants in VASP (65 atoms): 642 s on 16 vCPUs (Intel Xeon)."]}